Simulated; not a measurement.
{"formula": "K2MnH5", "space_group": "P4/mmm", "property": "relaxed structure and formation energy", "method": {"name": "r²SCAN", "program": "dft", "known_error": "On compounds other than oxides and halides in our tests, it missed measured formation enthalpies by 0.06 eV per atom and volumes by 1.6% on average. Its competing phases and elements may have used any of our builds. Put on one zero, their energies agreed within 0.13 meV per atom in nine of ten, but about one magnetic run in fifty ended in another state."}, "notes": ["A learned potential took the relaxation's first steps, and DFT finished it. No distortion of lower symmetry was looked for, except any that an order of spins or orbitals brings, so the crystal may be unstable against one.", "The hull is built from a list of measured and predicted phases of these elements, in the same method. Most of those were relaxed by a learned potential and then loosely by DFT, which in a few left the potential's cell as it was.", "In our tests the cohesive energies of 22 transition metals missed by 0.4 eV per atom on average, and a compound carries its elements' errors in proportion.", "The formation energy leaves out zero-point energy, which matters with so much hydrogen.", "A label such as H1 counts that element's sites, in the structure's order.", "The formation energy is relative to bcc K, antiferromagnetic δ-Mn (lower in r²SCAN than its usual form) and H₂ molecules.", "Our list of phases has no other structure of this formula, so none was compared.", "Its gap is called direct or indirect in the zone of the magnetic cell, which is twice as large as the crystal's primitive cell and folds its bands.", "r²SCAN can choose the wrong magnetic order, or give one to a crystal that really has none."], "caution": "Some of these results are doubtful; see the notes after them.", "structure": {"cell": {"a": 5.76, "c": 3.892}, "sites": [["K", "2e", 0, 0.5, 0.5], ["Mn", "1a", 0, 0, 0], ["H", "1b", 0, 0, 0.5], ["H", "4j", 0.2077, 0.2077, 0]], "relaxed_in": "r²SCAN", "before_relaxation": {"source": "a calculated one, made by putting other elements into a structure from the Materials Project or the Crystallography Open Database and relaxing it with the learned potential PET-OMat", "space_group": "P4/mmm", "cell": {"a": 5.928, "c": 3.626}, "sites": [["K", "2e", 0, 0.5, 0.5], ["Mn", "1a", 0, 0, 0], ["H", "1b", 0, 0, 0.5], ["H", "4j", 0.2001, 0.2001, 0]]}}, "values": {"formation_energy_eV_per_atom": -0.211, "energy_above_hull_meV_per_atom": 9, "cohesive_energy_eV_per_atom": 2.29, "band_gap_eV": 0.83, "gap_is_direct": false, "least_direct_gap_eV": 0.92, "density_g_per_cm3": 1.78, "volume_Å3_per_atom": 16.14, "magnetic_order": "antiferromagnetic", "kind_of_order_is_decided_in_this_method": true, "net_moment_μB_per_formula_unit": 0.0, "dimensions_of_bonding": 3, "is_polar": false, "nearest_neighbours_Å": {"Mn–H": 1.69, "K–H": 2.84}, "neighbours": {"K": "10 H (8 at 2.84 and 2 at 2.88 Å)", "Mn": "6 H (4 at 1.69 and 2 at 1.95 Å) [MnH₆ octahedron, uneven bonds]", "H1": "2 Mn at 1.95 Å (180° apart) and 4 K at 2.88 Å", "H2": "1 Mn at 1.69 Å and 4 K at 2.84 Å"}, "shortest_distances_of_other_pairs_Å": {"K–Mn": 3.48, "K–K": 3.89, "Mn–Mn": 3.89}, "lowest_mixture_of_other_formulas": [{"formula": "K2MnH6", "space_group": "Fm-3m", "share_of_atoms": 0.703, "formation_energy_eV_per_atom": -0.215, "structure_is_from": "Alexandria"}, {"formula": "K3MnH5", "space_group": "I4/mcm", "share_of_atoms": 0.281, "formation_energy_eV_per_atom": -0.242, "structure_is_from": "the Materials Project"}, {"formula": "Mn", "share_of_atoms": 0.016}], "energy_above_that_mixture_meV_per_atom": 9}, "notes_on_the_results": {"notes": ["Through its 6 H, Mn shares corners with 2 Mn (Mn–H–Mn 180°). That count leaves out K.", "In rougher runs, whose k-points may differ, another magnetic order lies only 1.0 meV per Mn above the one that is given, and has a gap in r²SCAN that is about 0.6 eV narrower.", "Without a U, the gap in r²SCAN of a compound with moments on an open d shell can be several times too narrow."]}, "run_times": {"relaxation_and_ground_state": ["r²SCAN single point, 21 runs: from 6 s (8 atoms, 72 k-points, spin-polarised) to 35 s (8 atoms, 648 k-points, spin-polarised) on 4 vCPUs, summing to 5.8 min.", "r²SCAN single point, 10 runs (spin-polarised): from 5 s (16 atoms, 160 k-points, light settings) to 17 s (32 atoms, 96 k-points) on 16 vCPUs (AMD EPYC), summing to 83 s.", "r²SCAN relaxation, 4 runs (spin-polarised): from 6 s (16 atoms, 72 k-points, 5 steps) to 16 s (32 atoms, 36 k-points, 4 steps) on 16 vCPUs (AMD EPYC), summing to 41 s.", "r²SCAN single point, 4 runs (spin-polarised, light settings): from 9 s (8 atoms, 250 k-points) to 12 s (16 atoms, 126 k-points) on 4 vCPUs (AMD EPYC), summing to 42 s.", "r²SCAN single point (16 atoms, 350 k-points, spin-polarised): 11 s on 16 vCPUs (AMD EPYC).", "r²SCAN relaxation (16 atoms, 160 k-points, spin-polarised, 4 steps): 20 s on 16 vCPUs (AMD EPYC).", "r²SCAN single point with band energies, 2 runs (16 atoms, 192 k-points, spin-polarised): 8 s (bands at 17 k-points) and 13 s (bands at 59 k-points) on 16 vCPUs (AMD EPYC).", "Together these used 73 vCPU-minutes."]}}